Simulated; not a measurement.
{"film": "amorphous In–Ga–Zn oxide (In:Ga:Zn = 4:2:3)", "defect": "one added H", "method": "Plane-wave PAW DFT in VASP 6.6.1, with the potentials In_d, Ga_d_GW, Zn, O and H, at 450 eV, in a periodic amorphous cell of about 72 metal atoms, made self-consistent at the one k-point (¼, ¼, ¼). Each run begins with a rough one in PBEsol, which in a charged cell gives a BRMIX warning, as it starts from neutral atoms. Every run is a single point at a structure that r²SCAN relaxed in our DFT code, in a cell that a learned potential had quenched. A defect's structure is a minimum from a search about one site. It needn't be the lowest there, nor its charge the stable one. The cell has one defect for about 100 O, and a uniform background cancels any charge. Its O are matched to the perfect film's by the least movement, which also names any vacant site, and a distance from the defect is from the nearest of that site and its H. r²SCAN and LAK are meta-GGAs, and HSE06 is a screened hybrid. A quadrupole coupling, as NMR sees it, is C_Q = eQV_zz/h, where V_zz is the largest principal value in size of the electric field gradient at the nucleus, with the atoms at rest and no spin. η is that tensor's asymmetry, from 0 to 1, and near 1 the sign of C_Q means little. Q is 2.85783 for ²H, −25.58 for ¹⁷O, 772 for ¹¹⁵In, 107 for ⁷¹Ga and 122 for ⁶⁷Zn, in mb (Pyykkö, Mol. Phys. 116, 1328, 2018), the last good to 8%. The cores are frozen, so their polarisation is left out. The atoms described are any H, any hydroxyl's O, the nearest metal to any H on metal and, where electrons are trapped, the nearby metal or pair of metals whose spheres gain most s electrons in r²SCAN. Beside an H, those must also match the metals that hold the electrons in our DFT code. If that leaves no O or no metal, the most changed one is added, which is that within 4 Å whose 1s level the defect moves most, up or down. In, Ga and Zn count as bonded to O within 2.65, 2.35 and 2.5 Å, and to H within 2.45, 2.2 and 2.25, and H to O within 1.3. Sites with no such form, which can be most of them, give no value. Two sites that lead to one form count once, and a quantity is over those that have it in all its methods.", "film's_making": "The film is modelled by 6 cubic, periodic and stoichiometric cells of 168 atoms, with no surface and no hydrogen of their own. A learned potential cooled each from a melt, at 10 K/ps from 1,900 to 700 K, at no pressure. 2 more of this film's cells were dropped for beginning to crystallise. r²SCAN relaxed the cells to zero pressure, though a cube keeps a shear stress of about 1 GPa, and aged them: it put a vacancy (neutral, and +2) or a proton at each O, or a hydride beside each metal atom, relaxed, undid that and relaxed again, and kept any form that was over 0.04 eV lower with no O–O or metal–metal bond. A wider search can still find lower ones. A sputtered or ALD film isn't made so, and its structure may differ.", "known_errors": "Against PySCF's r²SCAN with all electrons in 11 small molecules, the gradients at In, Ga and Zn were on average 10 to 12% too small with the usual potentials, and 2 to 4% with semicore ones, which free the next s and p shells. With either they were about 4% too small at O, and 3% too large at H. In four cells of amorphous InGaZnO₄, semicore potentials raised In's by 10%, Ga's by 9% and Zn's by 4%. No value here is corrected for that. In five defects' cells with the usual potentials, a cutoff of 600 eV or four k-points moved an element's in r²SCAN by under 1% on average. No larger cell was tried, and no second code has repeated a film.", "lab_check": "Against seven measured couplings of Zn, Ga and O in crystalline oxides and hydroxides, r²SCAN's median miss was 20%, which misses our bar of 15%, LAK's 20% and HSE06's 18%. r²SCAN's were 20 to 26% too small at three Ga, 43% at the one Zn, and up to 17% too large at three O. With semicore potentials, which we tried afterwards, its median miss was 18%. We found none at In or H, or in a film.", "summary_of": "Quadrupole couplings", "density_g/cm³": 6.04, "cells": 6, "the size of ²H's C_Q at a hydroxyl's H at charge +1, in MHz": {"values": 24, "how_many_of_those_are_of_a_form_that": {"lies over another that a wider search found at its site": 3, "leaves a lasting rearrangement of the film": 5, "relaxes to another structure in HSE06": 2}, "mean": {"r²SCAN": 0.229, "LAK": 0.228, "HSE06": 0.23}, "standard_deviation": {"r²SCAN": 0.048, "LAK": 0.05, "HSE06": 0.049}, "least": {"r²SCAN": 0.135, "LAK": 0.13, "HSE06": 0.135}, "most": {"r²SCAN": 0.3, "LAK": 0.301, "HSE06": 0.301}, "mean_by_the_atom's_neighbours,_or_for_a_hydroxyl's_H_by_its_O's": {"In2Zn (6 values)": {"r²SCAN": 0.207, "LAK": 0.205, "HSE06": 0.208}, "In3 (4 values)": {"r²SCAN": 0.254, "LAK": 0.254, "HSE06": 0.256}, "InZn2 (6 values)": {"r²SCAN": 0.249, "LAK": 0.249, "HSE06": 0.251}}}, "the size of ²H's C_Q at a hydroxyl's H at charge −1 (with two electrons trapped on metals), in MHz": {"values": 24, "how_many_of_those_are_of_a_form_that": {"is shallow in r²SCAN, and may ionise in a larger cell": 16, "is of a sort that in HSE06 is almost never as stable as charge +1, except in Ga-rich films with no In": 24, "leaves a lasting rearrangement of the film": 10, "lies over another that a wider search found at its site": 2}, "mean": {"r²SCAN": 0.231, "LAK": 0.229, "HSE06": 0.232}, "standard_deviation": {"r²SCAN": 0.049, "LAK": 0.051, "HSE06": 0.05}, "least": {"r²SCAN": 0.117, "LAK": 0.111, "HSE06": 0.117}, "mean_by_the_atom's_neighbours,_or_for_a_hydroxyl's_H_by_its_O's": {"GaZn (3 values)": {"r²SCAN": 0.187, "LAK": 0.184, "HSE06": 0.187}, "In2 (4 values)": {"r²SCAN": 0.229, "LAK": 0.227, "HSE06": 0.229}, "In2Zn (6 values)": {"r²SCAN": 0.242, "LAK": 0.241, "HSE06": 0.243}, "In3 (3 values)": {"r²SCAN": 0.224, "LAK": 0.222, "HSE06": 0.225}, "InZn2 (4 values)": {"r²SCAN": 0.253, "LAK": 0.252, "HSE06": 0.255}}}, "the size of ²H's C_Q at an H on metal at charge −1, in MHz": {"values": 24, "how_many_of_those_are_of_a_form_that": {"is of a sort that usually isn't the lowest at this charge": 24, "leaves a lasting rearrangement of the film": 7}, "mean": {"r²SCAN": 0.056, "LAK": 0.058, "HSE06": 0.058}, "standard_deviation": {"r²SCAN": 0.012, "LAK": 0.012, "HSE06": 0.012}, "least": {"r²SCAN": 0.033, "LAK": 0.035, "HSE06": 0.034}, "most": {"r²SCAN": 0.074, "LAK": 0.076, "HSE06": 0.077}, "mean_by_the_atom's_neighbours,_or_for_a_hydroxyl's_H_by_its_O's": {"In2 (8 values)": {"r²SCAN": 0.057, "LAK": 0.06, "HSE06": 0.059}, "InZn (6 values)": {"r²SCAN": 0.064, "LAK": 0.067, "HSE06": 0.066}}}, "the size of ¹¹⁵In's C_Q at a metal with a share of the trapped electrons at charge −1 (with two electrons trapped on metals), in MHz": {"values": 30, "how_many_of_those_are_of_a_form_that": {"is shallow in r²SCAN, and may ionise in a larger cell": 21, "is of a sort that in HSE06 is almost never as stable as charge +1, except in Ga-rich films with no In": 30, "leaves a lasting rearrangement of the film": 13, "lies over another that a wider search found at its site": 1}, "mean": {"r²SCAN": 261, "LAK": 271, "HSE06": 280}, "standard_deviation": {"r²SCAN": 94, "LAK": 94, "HSE06": 99}, "least": {"r²SCAN": 74, "LAK": 83, "HSE06": 82}, "most": {"r²SCAN": 418, "LAK": 429, "HSE06": 444}, "mean_by_the_atom's_neighbours,_or_for_a_hydroxyl's_H_by_its_O's": {"3 O (9 values)": {"r²SCAN": 324, "LAK": 332, "HSE06": 346}, "4 O (16 values)": {"r²SCAN": 266, "LAK": 275, "HSE06": 284}, "5 O (5 values)": {"r²SCAN": 135, "LAK": 148, "HSE06": 150}}}, "the size of ¹¹⁵In's C_Q at the most changed metal within 4 Å at charge +1, in MHz": {"values": 10, "how_many_of_those_are_of_a_form_that": {"leaves a lasting rearrangement of the film": 2, "relaxes to another structure in HSE06": 2}, "mean": {"r²SCAN": 196, "LAK": 194, "HSE06": 207}, "standard_deviation": {"r²SCAN": 84, "LAK": 84, "HSE06": 89}, "least": {"r²SCAN": 40, "LAK": 39, "HSE06": 42}, "most": {"r²SCAN": 346, "LAK": 345, "HSE06": 366}, "mean_by_the_atom's_neighbours,_or_for_a_hydroxyl's_H_by_its_O's": {"5 O (6 values)": {"r²SCAN": 200, "LAK": 198, "HSE06": 211}, "6 O (3 values)": {"r²SCAN": 193, "LAK": 192, "HSE06": 204}}}, "the size of ¹¹⁵In's C_Q at the nearest metal to an H on metal at charge −1, in MHz": {"values": 14, "how_many_of_those_are_of_a_form_that": {"is of a sort that usually isn't the lowest at this charge": 14, "leaves a lasting rearrangement of the film": 3}, "mean": {"r²SCAN": 240, "LAK": 239, "HSE06": 252}, "standard_deviation": {"r²SCAN": 101, "LAK": 100, "HSE06": 105}, "least": {"r²SCAN": 86, "LAK": 87, "HSE06": 92}, "most": {"r²SCAN": 432, "LAK": 430, "HSE06": 452}, "mean_by_the_atom's_neighbours,_or_for_a_hydroxyl's_H_by_its_O's": {"4 O and 1 H (6 values)": {"r²SCAN": 301, "LAK": 298, "HSE06": 316}, "5 O and 1 H (8 values)": {"r²SCAN": 195, "LAK": 195, "HSE06": 205}}}, "the size of ¹⁷O's C_Q at a hydroxyl's O at charge +1, in MHz": {"values": 24, "how_many_of_those_are_of_a_form_that": {"lies over another that a wider search found at its site": 3, "leaves a lasting rearrangement of the film": 5, "relaxes to another structure in HSE06": 2}, "mean": {"r²SCAN": 5.23, "LAK": 5.47, "HSE06": 5.27}, "standard_deviation": {"r²SCAN": 1.05, "LAK": 1.05, "HSE06": 1.06}, "least": {"r²SCAN": 3.26, "LAK": 3.6, "HSE06": 3.23}, "most": {"r²SCAN": 6.7, "LAK": 7.01, "HSE06": 6.84}, "mean_by_the_atom's_neighbours,_or_for_a_hydroxyl's_H_by_its_O's": {"In2Zn (6 values)": {"r²SCAN": 4.79, "LAK": 5.01, "HSE06": 4.84}, "In3 (4 values)": {"r²SCAN": 5.85, "LAK": 6.14, "HSE06": 5.83}, "InZn2 (6 values)": {"r²SCAN": 5.47, "LAK": 5.78, "HSE06": 5.49}}}, "the size of ¹⁷O's C_Q at a hydroxyl's O at charge −1 (with two electrons trapped on metals), in MHz": {"values": 24, "how_many_of_those_are_of_a_form_that": {"is shallow in r²SCAN, and may ionise in a larger cell": 16, "is of a sort that in HSE06 is almost never as stable as charge +1, except in Ga-rich films with no In": 24, "leaves a lasting rearrangement of the film": 10, "lies over another that a wider search found at its site": 2}, "mean": {"r²SCAN": 5.34, "LAK": 5.52, "HSE06": 5.4}, "standard_deviation": {"r²SCAN": 1.03, "LAK": 0.99, "HSE06": 1.05}, "least": {"r²SCAN": 2.46, "LAK": 2.81, "HSE06": 2.44}, "most": {"LAK": 6.89}, "mean_by_the_atom's_neighbours,_or_for_a_hydroxyl's_H_by_its_O's": {"GaZn (3 values)": {"r²SCAN": 5.74, "LAK": 5.58, "HSE06": 5.9}, "In2 (4 values)": {"r²SCAN": 5.98, "LAK": 5.93, "HSE06": 6.12}, "In2Zn (6 values)": {"r²SCAN": 5.3, "LAK": 5.6, "HSE06": 5.3}, "In3 (3 values)": {"r²SCAN": 5.12, "LAK": 5.43, "HSE06": 5.09}, "InZn2 (4 values)": {"r²SCAN": 5.22, "LAK": 5.59, "HSE06": 5.28}}}, "the size of ¹⁷O's C_Q at the most changed O within 4 Å at charge −1, in MHz": {"values": 24, "how_many_of_those_are_of_a_form_that": {"is of a sort that usually isn't the lowest at this charge": 24, "leaves a lasting rearrangement of the film": 7}, "mean": {"r²SCAN": 3.48, "LAK": 3.28, "HSE06": 3.61}, "standard_deviation": {"r²SCAN": 1.28, "LAK": 1.19, "HSE06": 1.36}, "least": {"r²SCAN": 1.35, "LAK": 1.33, "HSE06": 1.36}, "most": {"r²SCAN": 5.67, "LAK": 5.21, "HSE06": 5.91}}, "the size of ⁶⁷Zn's C_Q at a metal with a share of the trapped electrons at charge −1 (with two electrons trapped on metals), in MHz": {"values": 5, "how_many_of_those_are_of_a_form_that": {"is shallow in r²SCAN, and may ionise in a larger cell": 4, "leaves a lasting rearrangement of the film": 2, "is of a sort that in HSE06 is almost never as stable as charge +1, except in Ga-rich films with no In": 5, "lies over another that a wider search found at its site": 1}, "mean": {"r²SCAN": 18.5, "LAK": 18.8, "HSE06": 19.2}, "standard_deviation": {"r²SCAN": 7.5, "LAK": 7.3, "HSE06": 7.7}, "most": {"r²SCAN": 29.0, "LAK": 28.5, "HSE06": 29.8}}, "the size of ⁶⁷Zn's C_Q at the most changed metal within 4 Å at charge +1, in MHz": {"values": 11, "how_many_of_those_are_of_a_form_that": {"lies over another that a wider search found at its site": 2, "leaves a lasting rearrangement of the film": 3}, "mean": {"r²SCAN": 23.2, "LAK": 23.6, "HSE06": 23.6}, "least": {"r²SCAN": 10.8, "LAK": 10.9, "HSE06": 11.0}, "most": {"r²SCAN": 40.7, "LAK": 41.8, "HSE06": 40.9}}, "the size of ⁶⁷Zn's C_Q at the nearest metal to an H on metal at charge −1, in MHz": {"values": 8, "how_many_of_those_are_of_a_form_that": {"is of a sort that usually isn't the lowest at this charge": 8, "leaves a lasting rearrangement of the film": 4}, "mean": {"r²SCAN": 20.4, "LAK": 20.9, "HSE06": 21.2}, "standard_deviation": {"r²SCAN": 7.0, "LAK": 7.2, "HSE06": 7.2}, "least": {"LAK": 9.5}, "most": {"r²SCAN": 33.2, "LAK": 34.0, "HSE06": 34.3}, "mean_by_the_atom's_neighbours,_or_for_a_hydroxyl's_H_by_its_O's": {"3 O and 1 H (5 values)": {"r²SCAN": 22.8, "LAK": 23.3, "HSE06": 23.7}, "4 O and 1 H (3 values)": {"r²SCAN": 16.5, "LAK": 16.9, "HSE06": 17.2}}}, "the size of ⁷¹Ga's C_Q at a metal with a share of the trapped electrons at charge −1 (with two electrons trapped on metals), in MHz": {"values": 4, "how_many_of_those_are_of_a_form_that": {"lies over another that a wider search found at its site": 1, "is of a sort that in HSE06 is almost never as stable as charge +1, except in Ga-rich films with no In": 4, "leaves a lasting rearrangement of the film": 1}, "mean": {"r²SCAN": 17.9, "LAK": 19.1, "HSE06": 18.8}, "standard_deviation": {"r²SCAN": 8.6, "LAK": 9.0, "HSE06": 9.1}, "least": {"r²SCAN": 7.2, "LAK": 7.9, "HSE06": 7.6}, "most": {"r²SCAN": 28.1, "LAK": 29.6, "HSE06": 29.6}}}